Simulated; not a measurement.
{"formula": "CsIO3", "space_group": "R3m", "property": "band gap", "method": {"name": "HSE06, without phonons or spin–orbit coupling, but for the values that name the coupling", "program": "dft"}, "notes": ["The change that spin–orbit coupling makes to the gap is from HSE06 made self-consistent with it.", "Coordinates of k are in the reciprocal axes of the conventional cell."], "structure": {"cell": {"a": 6.632, "c": 8.122}, "sites": [["Cs", "3a", 0, 0, 0], ["I", "3a", 0, 0, 0.4823], ["O", "9b", 0.1399, 0.8601, 0.3787]], "relaxed_in": "r²SCAN", "starting_structure": "a calculated one from the Open Quantum Materials Database"}, "values": {"band_gap_eV": 4.3, "gap_type": "direct", "valence_top_at": "zone-boundary point k = (0, 1, 0.5)", "conduction_bottom_at": "zone-boundary point k = (0, 1, 0.5)", "least_direct_gap_eV": 4.3, "band_gap_with_spin_orbit_eV": 4.1, "least_direct_gap_with_spin_orbit_eV": 4.1}, "measured": ["Measured: band gap 4.2 eV (powder)."], "ground_state": {"method": "r²SCAN", "program": "dft", "energy_above_hull_meV_per_atom": 0, "band_gap_eV": 3.51, "band_gap_with_spin_orbit_eV": 3.31, "magnetic_order": "none"}, "notes_on_the_results": {"on_the_method": {"known_error": "In our tests on crystals other than halides to which it gave 4 to 6 eV, HSE06 missed 14 measured band gaps by 0.4 eV on average, nearly always too narrow, and 28 edges of absorption by as much, either way."}}, "run_times": {"this_property": ["HSE06 single point with band energies, 2 runs (5 atoms, bands at 1 k-point): 6 s (32 k-points) and 8 s (54 k-points) on 16 vCPUs.", "HSE06+SOC single point with band energies (5 atoms, 32 k-points, bands at 1 k-point): 40 s on 16 vCPUs (AMD EPYC).", "Together these used 14 vCPU-minutes."]}}